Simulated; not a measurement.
{"fragment": "SiH3N(CH3)2", "formula": "SiC2H9N", "covered_by": "Si*, 12 in the cell, or 7.6 a nm²", "face": "IrSi(011)", "about": "Part of a network of reactions for the thermal atomic layer deposition of IrSi on itself. The slab was cut from the crystal at rev-vdW-DF2's lattice (a = 5.556, b = 3.295, c = 6.265 Å), and is 7.4 Å thick, with its lowest 50% of atoms held and Si outermost. In rev-vdW-DF2 it had the lowest surface energy, by only 1 to 3%, of 38 endings of 9 low-index faces that aren't polar, each in its smallest cell, at chemical potentials midway between those of the film's equilibria with its two neighbouring solids. In rev-vdW-DF2's tests of this slab with Cl, CO and an adatom, a finer k-mesh than the energies' moved an energy of adsorption by up to 0.03 eV (1.6%), and more held layers by 0.07 eV (4.1%), where the percentages are of those energies' mean size.", "method": "Plane-wave PAW DFT in our DFT code. rev-vdW-DF2 made the structures and vibrations, from starts that learned potentials proposed, and r²SCAN+rVV10, optB88-vdW and RPBE are single points on those structures. optB88-vdW is close kin to rev-vdW-DF2, so their agreement shows little. RPBE has no dispersion, so it binds large fragments too weakly, to the slab and to each other. A star marks what is adsorbed. Energies are electronic, with no zero-point energy unless they say so. PET-MAD ran with D3 dispersion. The slab is Ir48Si48, with its lowest 48 atoms held, in a cell of 1.57 nm² by 27.5 Å, with a dipole correction. Its k-mesh is 2×2 shifted for structures and 2×2 shifted for energies, which are extrapolated from a Gaussian smearing of 0.2 eV. Each energy had a search for lower electronic states. rev-vdW-DF2's also tested for a magnet, and the other methods have spin only where it found one. In a bond or a structure the slab's atoms are marked (s) and the layer's (l), and z is from the slab's highest atom under the layer alone. Atoms count as bonded within 1.22 times the sum of their covalent radii plus 0.1 Å, and hollows of different stacking aren't told apart. Wavenumbers are with the slab held still, so by the reduced mass the stretch of a bond to one of its atoms is too low, by up to about half where that atom is much the lighter. The layer is held still too, so the stretch of a heavy atom's bond to one of its light atoms can be several times too low. The layer serves as the surface. Its atoms stay near their places in the lowest arrangement found in which all touch the slab, and none of the slab's moves by over about 1.8 Å. Each energy is taken against that layer alone. Whatever the equation names is added to the whole layer. Whether such a layer would form, or last at a process's temperature, isn't tested here.", "the_layer_alone_in_rev-vdW-DF2": {"copies_by_their_bonds": {"Si to 2 Ir and 1 Si": 8, "Si to 2 Ir": 4}, "contacts_of_bonding_length_between_copies": {"Si–Si": 12}}, "known_errors": ["Against 9 binding energies of H, O and small molecules on Ru, Rh and Ir, derived from measurements, the mean absolute error was 0.33 eV (29% of the mean size) in rev-vdW-DF2, 0.49 (43%) in r²SCAN+rVV10, 0.33 (29%) in optB88-vdW and 0.29 (25%) in RPBE. In rev-vdW-DF2, all of them were too strong. RPBE's error is mostly that of NH₃ and two alkanes, which it binds too weakly or not at all. In rev-vdW-DF2, 7 differences between them of over 0.2 eV (0.61 on average) were 25% off, and 100% had the right sign. So rev-vdW-DF2 missed our pass mark (0.2 eV and 25%, with differences under 50% off and 85% right in sign). Trends between faces are barely tested. No measured case had a halogen, a precursor or a large ligand, or was on Mo or a compound.", "That check is of clean faces. Among spectators only two values were checked, water's binding among O on Ru and CO's barrier to burning among O on Rh (with 0.44 of a layer, against the measured 0.5), and the mean absolute error was 0.18 eV (20% of the mean size) in rev-vdW-DF2, 0.33 (37%) in r²SCAN+rVV10, 0.18 (21%) in optB88-vdW and 0.27 (30%) in RPBE. These are too few for a pass.", "A lower arrangement may exist. A fragment that is no step's reactant has seldom had such a start.", "Of 161 random states and tops on covered faces, a search twice as long from another seed found one lower by over 0.1 eV for 29 (18%), by 1.12 eV at most, and only a higher one for 25. It found one for 1 of the 2 that had none.", "In 14 random cases with no spin in the narrower cells, VASP's r²SCAN+rVV10 gave the saddles' heights over their two ends within 0.008 eV of this program's on average (1.0% of their mean size), and 0.04 eV at worst."], "search": "The learned potential PET-MAD relaxed 112 starts, and then 64 changes to the lowest. The starts brought the free molecule down onto the layer, so a lower form may lie behind a barrier. Another learned potential relaxed the lowest again, with more starts. DFT relaxed 4 of the proposed structures.", "reaction": "SiH3N(CH3)2(g) → SiH3N(CH3)2*", "its_energy_eV": {"covered": {"rev-vdW-DF2": -0.98, "r²SCAN+rVV10": -1.09, "optB88-vdW": -1.02, "RPBE": 0.06, "range": "1.15 eV, 146% of their mean size (0.11 eV without RPBE)", "signs": "differ, but only by RPBE's"}, "clean": {"rev-vdW-DF2": -1.49, "r²SCAN+rVV10": -1.75, "optB88-vdW": -1.49, "RPBE": -0.35}}, "rise_from_the_clean_face_eV": {"rev-vdW-DF2": 0.51, "r²SCAN+rVV10": 0.65, "optB88-vdW": 0.47, "RPBE": 0.41, "range": "0.24 eV, 47% of their mean size (0.18 eV without RPBE)", "signs": "agree"}, "in_rev-vdW-DF2": {"bonded": "N to 1 Si", "bonded_on_the_clean_face": "N to 1 Si", "bonds_to_the_slab_Å": {"N5–Si(l)": [2.02]}, "own_bonds_Å": {"C1–N5": 1.49, "N5–C6": 1.49, "N5–Si10": 1.83, "Si10–H11": 1.48, "Si10–H12": 1.5, "Si10–H13": 1.49}, "bader_charge_e": -0.03, "bader_charges_e": {"C1": 0.27, "N5": -1.51, "C6": 0.25, "Si10": 2.7}, "work_function_eV": {"the_layer_alone": 4.72, "with_it": 3.85}, "wavenumbers_cm-1": "53 63 74 132 188 197 208 254 258 282 332 405 593 631 668 859 882 885 915 997 1073 1097 1150 1207 1377 1401 1422 1434 1441 1450 2145 2196 2226 2917 2931 2991 3001 3008 3019", "structure_Å": "C1 0.00 0.00 4.14; H2 -0.26 1.03 3.85; H3 -0.88 -0.64 3.98; H4 0.29 -0.03 5.20; N5 1.13 -0.47 3.28; C6 2.33 0.38 3.48; H7 2.69 0.30 4.52; H8 2.07 1.43 3.27; H9 3.13 0.06 2.79; Si10 1.55 -2.22 3.65; H11 2.85 -2.52 3.01; H12 1.66 -2.25 5.14; H13 0.43 -3.07 3.18; Si(l) 0.56 -0.47 1.34"}, "doubts": ["Some of these results are doubtful; see the notes after them."], "notes_on_the_results": {"doubts": ["SiH3N(CH3)2* on the clean face has a pose 0.61 eV lower in rev-vdW-DF2 that counts as broken, though its Si–H distance is only 2.02 Å, so its energy depends on where a bond is taken to end.", "In rev-vdW-DF2 1 of 5 starts of SiH3N(CH3)2* on the clean face didn't stay as they were. The lowest of those became SiH2N(CH3)2* + H*, 0.61 eV below the given state, which may be short-lived.", "On PET-MAD 19 of 112 starts of SiH3N(CH3)2* on the clean face broke up, so it may split as it lands. Its state is only the lowest that stayed whole."]}, "run_times": ["a search for a fragment's layers with the learned potential PET-MAD (132 atoms): 5,184 s on 16 vCPUs (AMD EPYC).", "anneals by molecular dynamics, and relaxations with a learned potential, and not DFT (108 atoms): 85 s on one shared H100.", "relaxations with a learned potential, and not DFT, 2 runs (108 to 121 atoms): 2 to 31 s each on one shared H100.", "rev-vdW-DF2 relaxation of a slab in our DFT code, 8 runs (108 to 121 atoms): 117 to 520 s each on 16 vCPUs (AMD EPYC, Intel Xeon).", "rev-vdW-DF2 single point on a slab in our DFT code, with a search for lower electronic states, 4 runs (108 to 121 atoms): 28 to 1,047 s each on 16 vCPUs (AMD EPYC, Intel Xeon).", "a search for a fragment's poses with the learned potential PET-MAD (121 atoms): 1,061 s on 16 vCPUs (AMD EPYC).", "r²SCAN+rVV10 single point on a slab in our DFT code, with a search for lower electronic states, 2 runs (108 to 121 atoms): 169 to 272 s each on 16 vCPUs (AMD EPYC, Intel Xeon).", "optB88-vdW single point on a slab in our DFT code, with a search for lower electronic states, 2 runs (108 to 121 atoms): 57 to 82 s each on 16 vCPUs (AMD EPYC, Intel Xeon).", "RPBE single point on a slab in our DFT code, with a search for lower electronic states, 2 runs (108 to 121 atoms): 29 to 93 s each on 16 vCPUs (AMD EPYC, Intel Xeon).", "rev-vdW-DF2 force constants of an adsorbate by finite differences in our DFT code, 3 runs (121 atoms): 517 to 1,320 s each on 16 vCPUs (AMD EPYC, Intel Xeon)."]}